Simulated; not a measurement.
{"formula": "AgIr(SO4)2", "space_group": "C2/m", "property": "point defect", "of": {"defect": "Ir on Ag's site"}, "method": {"name": "DD-RSH-CAM supercell at one k-point, with the atoms held where r²SCAN left them after a search in PBEsol, and corrected for its size", "program": "VASP 6.6.1, with our DFT code for the band gap and the permittivities, and pydefect 0.10.1 for the correction"}, "notes": ["Charges from +4 to 0 were calculated, in a supercell of 96 atoms whose images lie 10.5 Å apart. There, at one mean-value k-point, away from Γ, VASP relaxed 18 defect structures with PBEsol, and then, with r²SCAN, the best at each charge that the defect held. A relaxation stops, often at its first step in the second functional, once it is predicted to gain under 4 meV more in the first or 8 meV in the second, and that gain is counted. One that runs out of steps may have up to 50 meV left. The size correction (after Kumagai and Oba) uses a static permittivity of 5.0 to 9.9 by axis.", "Each charge's spin was chosen at a k-point that splits degenerate levels, and in PBEsol unless another came close there, so a higher one may be the true one. Only the nearest neighbours are listed, so longer bonds may be left out.", "The remaining notes are on the crystal's structure and ground state.", "r²SCAN puts Cu's and Ag's filled d levels too high, so such a compound's gap is typically 0.8 to 1.5 eV too narrow, and can close."], "caution": "Some of these results are doubtful; see the notes after them.", "structure": {"cell": {"a": 7.971, "b": 5.164, "c": 7.334, "beta": 93.21}, "sites": [["Ag", "2a", 0, 0, 0], ["Ir", "2c", 0, 0, 0.5], ["S", "4i", 0.3666, 0, 0.7143], ["O", "4i", 0.2544, 0, 0.5464], ["O", "4i", 0.2884, 0, 0.8865], ["O", "8j", 0.0209, 0.2643, 0.2932]], "relaxed_in": "r²SCAN", "starting_structure": "a calculated one, made by putting other elements into a structure from the Materials Project or the Crystallography Open Database and relaxing it with the learned potential PET-OMat"}, "values": {"host_band_gap_eV": 5.88, "stable_charges": [2, 1, 0], "further_charges_may_be_stable": true, "transition_levels": [{"charges": "+2/+1", "above_valence_band_eV": 0.8, "below_conduction_band_eV": 5.07}, {"charges": "+1/0", "above_valence_band_eV": 2.65, "below_conduction_band_eV": 3.23}]}, "ground_state": {"method": "r²SCAN", "program": "our DFT code", "energy_above_hull_meV_per_atom": 0, "magnetic_order": "none"}, "notes_on_the_results": {"notes": ["VASP then ran DD-RSH-CAM on three of the defect's structures and on the perfect cell, with the atoms held. Those are the states that were stable in r²SCAN or might become so, with any other spin that lay lowest in PBEsol but that neither of the two could hold, and the hybrid hasn't tested any other charge. The valence-band top is the perfect cell's highest level, moved by r²SCAN's step from its k-point to the true top, and the gap of 5.9 eV is DD-RSH-CAM's by our DFT code. These values leave out spin–orbit coupling, which hardly changes the ground state's gap. DD-RSH-CAM's share of exact exchange falls from 100% at short range to 28% at long range, which is the inverse of the crystal's electronic permittivity, and is half way between at 0.3 Å. Where a band edge is made of d levels whose shell isn't full, DD-RSH-CAM's gap can be far too wide: by 1 to 3 eV in the monoxides from MnO to NiO (Liu et al., 2020, J. Phys.: Condens. Matter 32, 015502). In our tests it is 0.7 eV too wide in TiO₂, whose shell is empty, and in LiCoO₂, whose cobalt has no moment, it is 6.5 eV where HSE06 gives 4.2.", "As the Fermi level rises through the gap, the defect's charge goes from +2 to +1, then 0. (+2/+1) lies 0.80 eV above the valence-band top and 5.07 eV below the conduction-band bottom. (+1/0) lies 2.65 eV above the valence-band top and 3.23 eV below the conduction-band bottom. No negative state was found to be stable in the gap.", "Counting from the valence-band top, the study from r²SCAN's energies, in HSE06's gap of 3.6 eV, has (+2/+1) at 0.27 eV; (+1/0) at 1.70 eV. That puts (+2/+1) 3.35 eV and (+1/0) 1.93 eV below HSE06's conduction-band bottom.", "At a charge of +2, it has 6 O at 2.18 to 2.22 Å, where Ag had 6 O at 2.49 to 2.54 Å. At a charge of +1, with one unpaired electron and 92% of the atoms' spin on one Ir, it has 6 O at 2.20 to 2.54 Å, where Ag had 6 O at 2.49 to 2.54 Å. At a charge of 0, with two unpaired electrons and 92% of the atoms' spin on one Ir, it has 6 O at 2.37 to 2.47 Å, where Ag had 6 O at 2.49 to 2.54 Å.", "At a charge of +2, DD-RSH-CAM leaves a force of 1.0 eV/Å, net of any in the perfect cell, on an atom, so that state might gain up to some tenths of an eV by relaxing.", "Where Ir has a partly filled d or f shell, its levels are less sure, since its structures and spins come from semilocal functionals, and a hybrid too can misplace such a shell. No run was made at a negative charge, since the search stops where PBEsol shows no level of the defect's own for more electrons, so such a state isn't ruled out.", "In the study in r²SCAN, the last hole at a charge of +2 is bound hardly more deeply, if at all, than one that traps itself in the perfect crystal, which gains 0.31 eV with its self-interaction avoided. So it may belong or pass to the host, and that charge may not be stable."], "on_the_method": {"known_error": "This sort of defect wasn't checked systematically, but donors' levels deeper than 0.1 eV were 0.4 eV from measured ones on average, and anion vacancies' 0.2 eV."}}, "run_times": {"this_property": ["Our DFT code, r²SCAN DFPT permittivity and Born charges with their ground state (12 atoms, 96 k-points, further k-points of its own for the field's response): 25 s on 16 vCPUs (AMD EPYC).", "Our DFT code, RPA@r²SCAN dielectric matrix at one q-point with its ground state (12 atoms, 4 k-points, 629 empty bands, 150 eV screening cutoff): 10 s on 16 vCPUs (Intel Xeon).", "Our DFT code, DD-RSH-CAM single point (12 atoms, 64 k-points): 1.7 min on 16 vCPUs (Intel Xeon).", "Our DFT code, DD-RSH-CAM's screened stand-in single point with band energies (12 atoms, 64 k-points, bands at 3 k-points): 88 s on 16 vCPUs (Intel Xeon).", "Our DFT code, r²SCAN single point (12 atoms, 64 k-points): 7 s on 4 vCPUs (Intel Xeon 6975P-C).", "Our DFT code, HSE06 single point with band energies (12 atoms, 64 k-points, bands at 3 k-points): 55 s on 16 vCPUs (Intel Xeon).", "Our DFT code, r²SCAN single point with band energies (12 atoms, 147 k-points, bands at 4 k-points): 7 s on 4 vCPUs (AMD EPYC 9R45).", "Our DFT code, r²SCAN DFPT Γ-point phonons, permittivity and Born charges with their ground state (12 atoms, 96 k-points, further k-points of its own for the field's response): 40 s on 16 vCPUs (AMD EPYC).", "pydefect, finite-size charge corrections, 15 runs: 2 to 4 s each on 4 vCPUs, summing to 37 s.", "Its runs, timed or not, include those on the perfect crystal, and the semilocal search for the defect's structures."]}}